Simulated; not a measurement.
{"formula": "GaAlSb2", "space_group": "P-4m2", "property": "point defect", "of": {"defect": "interstitial H"}, "method": {"name": "HSE06 supercell at one k-point, with the atoms relaxed from where r²SCAN+rVV10 left them after a search in PBEsol, and corrected for its size, with r²SCAN+rVV10's changes of energy in a larger supercell of 96 atoms", "program": "VASP 6.6.1, with our DFT code for the band gap and the permittivities, and pydefect 0.10.1 for the correction", "known_error": "Hydrogen's levels were 0.09 eV from measured ones on average in eight semiconductors; those tests had no larger supercell and no relaxation in the hybrid."}, "notes": ["Charges from +1 to −1 were calculated, in a supercell of 48 atoms whose images lie 11.5 Å apart. There, at one mean-value k-point, away from Γ, VASP relaxed 14 defect structures with PBEsol, and then, with r²SCAN+rVV10, the best at each charge that the defect held. A relaxation stops, often at its first step in the second functional, once it is predicted to gain under 4 meV more in the first or 8 meV in the second, and that gain is counted. One that runs out of steps may have up to 50 meV left. The size correction (after Kumagai and Oba) uses a static permittivity of 13.6.", "Only its likeliest places were calculated, so a lower one may have been missed. Only the nearest neighbours are listed, so longer bonds may be left out.", "The remaining notes are on the crystal's structure and ground state.", "Without spin–orbit coupling, a narrow gap in r²SCAN+rVV10 of a compound of Sb, Te, Hg or Tl can be too wide as well as too narrow.", "With spin–orbit coupling a gap in r²SCAN+rVV10 is usually too narrow, so it needn't be nearer the real one than the gap without."], "caution": "Some of these results are doubtful; see the notes after them.", "structure": {"cell": {"a": 4.338, "c": 6.129}, "sites": [["Ga", "1a", 0, 0, 0], ["Al", "1c", 0.5, 0.5, 0.5], ["Sb", "2g", 0, 0.5, 0.2487]], "relaxed_in": "r²SCAN+rVV10", "starting_structure": "an ordered model of a disordered alloy, made by putting other elements into a structure from the Materials Project or the Crystallography Open Database and relaxing it with the learned potential PET-OMat"}, "values": {"host_band_gap_eV": 1.1, "stable_charges": [1, -1], "transition_levels": [{"charges": "+1/-1", "above_valence_band_eV": 0.58, "below_conduction_band_eV": 0.52}]}, "ground_state": {"method": "r²SCAN+rVV10", "program": "our DFT code", "energy_above_hull_meV_per_atom": 4, "magnetic_order": "none"}, "notes_on_the_results": {"notes": ["VASP then relaxed the perfect cell and three of the defect's structures in HSE06, on the same lattice but without dispersion forces. The perfect cell's atoms moved by up to 0.01 Å, which gained 0.00 eV, and the defect's structures were given the same moves beforehand. The valence-band top is the perfect cell's highest level, moved by r²SCAN's step from its k-point to the true top, and the gap of 1.1 eV is HSE06's by our DFT code. These values leave out spin–orbit coupling, which narrows the ground state's gap by 0.21 eV.", "With r²SCAN+rVV10, VASP also relaxed the states that are stable or nearly so in a larger supercell, of 96 atoms whose images lie 15.0 Å apart, and corrected them likewise. That changed their energies by +0.01 eV at +1, 0.00 eV at 0 and −0.05 eV at −1. HSE06 wasn't run in that cell, and its energies at those charges are given the same changes.", "As the Fermi level rises through the gap, the defect's charge goes from +1 to −1. (+1/−1) lies 0.58 eV above the valence-band top and 0.52 eV below the conduction-band bottom. It takes more than one electron at once (negative U), and there the charge 0 lies 0.35 eV higher.", "Counting from the valence-band top, the study from r²SCAN+rVV10's energies, in the same gap, has (+1/−1) at 0.42 eV.", "At a charge of +1, it has 1 Sb at 1.76 Å and 1 Ga at 1.83 Å. At a charge of −1, it has 2 Al at 1.84 to 1.88 Å.", "The defect's own relaxation in HSE06 gained 0.01 eV at +1, 0.01 eV at 0 and 0.01 eV at −1.", "From H₂ gas at 1000 K and 1 bar, whatever else that would form, H⁺ costs 1.43 eV with the Fermi level at the valence-band top.", "The following capture's numbers are only for information, and aren't settled, since one of its two states isn't counted as stable. At a charge of 0 the defect can capture an electron from the conduction-band bottom, which frees 0.87 eV. The atoms then rearrange, by 12.1 amu^½ Å in mass-weighted distance, and give 1.26 eV to phonons, which is more than that, so it gives off no light. Of that relaxation, 0.05 eV is the correction for the cell's size, mostly for the ions' polarisation beyond it. The motion and its forces are only those within the cell. An atom moves by 1.5 Å or more, so that distance is too long if a like site lies nearer. By the forces that set off that motion, the phonons' mean energy is 38 meV, and so the Huang–Rhys factor is 33. The two states' parabolas cross 0.03 eV up, which is the classical barrier to capture without light. Any error in HSE06's gap passes into these energies. This capture is at the level (0/−1), 0.23 eV above the valence-band top and 0.87 eV below the conduction-band bottom. That isn't among the levels above, since the state at a charge of 0 misses being stable by 0.35 eV where it comes nearest. In that state, with one unpaired electron and 69% of the atoms' spin on one Sb and one Ga, it has 1 Ga at 1.68 Å and 1 Sb at 1.98 Å.", "Another form of this crystal is 1 meV per atom lower, so this one may be unstable to a distortion that this supercell can't hold."]}, "run_times": {"this_property": ["Our DFT code, r²SCAN single point, 2 runs (4 atoms): 5 s (72 k-points) and 13 s (360 k-points) on 4 vCPUs.", "Our DFT code, r²SCAN single point with band energies, 5 runs (4 atoms, 245 k-points): from 7 s (bands at 7 k-points) to 17 s (bands at 100 k-points) on 4 vCPUs, summing to 53 s.", "Our DFT code, HSE06 single point with band energies (4 atoms, 108 k-points, bands at 2 k-points): 31 s on 16 vCPUs (Intel Xeon).", "Our DFT code, r²SCAN DFPT Γ-point phonons, permittivity and Born charges with their ground state (4 atoms, 245 k-points, 1,568-point k-mesh for the density and further k-points of its own for the field's response): 66 s on 16 vCPUs (Intel Xeon).", "pydefect, finite-size charge corrections, 20 runs: 2 to 3 s each on 4 vCPUs, summing to 42 s.", "Its runs, timed or not, include those on the perfect crystal, and the semilocal search for the defect's structures."]}}